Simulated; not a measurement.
{"formula": "HfPt7", "space_group": "I4/mmm", "property": "Bader charges", "method": {"name": "r²SCAN, with Bader's analysis of the density", "program": "our DFT code", "known_error": "In our tests on over 100 crystals, our DFT code's and VASP's mean charges of an element differed by 0.01 e in the median, and by about 0.3 e at most, in perchlorates, where our DFT code's match a calculation with all the electrons."}, "notes": ["Sites are numbered by element in the order of the structure's list, and are given only where an element's atoms differ by 0.05 e or more.", "A Bader charge is not an oxidation state: in a salt it's usually smaller, and in an alloy it also counts how the atoms share the space.", "Our own script averages the atoms' charges, and gives any maximum of the density on a bond between two like atoms of a non-metal or metalloid to those atoms.", "Electrons between the atoms, as in an electride, count as an atom's unless the density has a maximum there.", "The values leave out spin–orbit coupling."], "values": {"mean_charges_e": {"Hf": 2.01, "Pt": -0.29}, "charges_of_unlike_sites_e": {"Pt1": -0.54, "Pt2": -0.07, "Pt3": -0.33}, "mean_basin_volumes_Å3": {"Hf": 11.0, "Pt": 16.4}}, "structure": {"cell": {"a": 3.97, "c": 15.968}, "sites": [["Hf", "2a", 0, 0, 0], ["Pt", "2b", 0, 0, 0.5], ["Pt", "4e", 0, 0, 0.2547], ["Pt", "8g", 0, 0.5, 0.1232]], "relaxed_in": "r²SCAN", "starting_structure": "a calculated one from the Alexandria database"}, "ground_state": {"method": "r²SCAN", "program": "our DFT code", "energy_above_hull_meV_per_atom": 27, "magnetic_order": "none"}, "run_times": {"this_property": ["Our DFT code, r²SCAN single point with Bader charges (8 atoms, 800 k-points): 36 s on 4 vCPUs (AMD EPYC)."]}}